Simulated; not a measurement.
{"formula": "MnRhZn2", "space_group": "Fm-3m", "property": "plasma frequency and Fermi velocity", "method": {"name": "r²SCAN", "program": "The DFT code and BoltzTraP2 26.3.1", "known_error": "In our tests on 28 metals, its plasma frequencies missed the measured ones by 13% in the median and were mostly too high, most of all in the magnets Fe and FeSn, at 1.7 and 2.6 times the measured."}, "notes": ["BoltzTraP2 interpolated the bands from 213 irreducible k-points. The sums over the Fermi surface are at 300 K, without spin–orbit coupling, averaged over magnetic domains. The plasma frequency is Drude's, unscreened. All electrons are taken to have one mean free path λ, which isn't calculated. Correlations that make electrons heavier are left out.", "These are the figures of the magnetic order that is given, and can change much with that order.", "The remaining notes are on the crystal's structure and ground state.", "r²SCAN can give a metal moments that are too large, or that the real one lacks, and can choose the wrong order."], "caution": "The crystal's structure or ground state is in some doubt; see the notes after the results.", "structure": {"cell": {"a": 6.016}, "sites": [["Mn", "4a", 0, 0, 0], ["Rh", "4b", 0.5, 0.5, 0.5], ["Zn", "8c", 0.25, 0.25, 0.25]], "relaxed_in": "r²SCAN", "starting_structure": "a calculated one from the Open Quantum Materials Database"}, "values": {"plasma_frequency_eV": 4.48, "rms_fermi_velocity_1e5_m_per_s": 6.03, "resistivity_times_mean_free_path_1e-16_ohm_m2": 15.5}, "ground_state": {"method": "r²SCAN", "program": "dft", "energy_above_hull_meV_per_atom": 0, "magnetic_order": "antiferromagnetic"}, "notes_on_the_results": {"notes": ["On their own k-mesh, these sums have 0.29 states per eV and atom at the Fermi level.", "The remaining notes are on the crystal's structure and ground state.", "In its magnetic order, a distortion strains the crystal by up to 0.3%, which is averaged out in the structure that is given."]}, "run_times": {"this_property": ["r²SCAN single point with band energies, 3 runs (8 atoms, 864 k-points, spin-polarised): from 10 s (bands at 98 k-points) to 17 s (bands at 320 k-points) on 16 vCPUs (AMD EPYC), summing to 42 s.", "BoltzTraP2, band interpolation and Boltzmann transport, 2 runs (8 atoms, 10 bands): 12 s (98 irreducible k-points) and 12 s (213 irreducible k-points) on 4 vCPUs (Intel Xeon).", "Together these used 13 vCPU-minutes."]}}